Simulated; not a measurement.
{"material": "amorphous Zr₃₈Nb₃₃Hf₂₉ oxide", "nominal_atomic_percent": {"Hf": 9.16, "Nb": 10.43, "O": 68.4, "Zr": 12.01}, "how_its_cells_were_made": "The learned potential PET-MAD-S 1.6 cooled 6 melts of about 99 atoms (starting temperature 4200 to 4500 K) at 93 to 99 K/ps, with its pressure corrected to DFT's, to 45% of their starting temperature, and then to 300 K in a few ps. VASP, in r²SCAN+rVV10 without spin, then relaxed each glass's atoms and volume at 0 K. Springs kept the hot anions from pairing. So fast a quench leaves more disorder than a real glass has, and the composition may really crystallise or unmix.", "cell": "Number 2 of 6. One cell's values scatter about the glass's.", "atoms_in_the_cell": {"Hf": 9, "Nb": 10, "O": 67, "Zr": 12}, "structure": {"method": "A learned potential's quench, last relaxed in r²SCAN+rVV10 by our DFT code.", "cubic_cell_side_angstrom": 10.681, "positions_angstrom": {"Hf": [[6.02, 2.77, 5.97], [2.06, 10.19, 9.63], [5.66, 8.41, 10.56], [9.2, 3.6, 7.33], [7.65, 9.93, 5.02], [6.69, 0.48, 8.32], [3.77, 5.14, 6.12], [6.33, 3.24, 0.07], [10.33, 8.12, 4.66]], "Nb": [[0.8, 4.73, 9.35], [4.0, 10.63, 1.47], [8.16, 7.12, 2.51], [3.73, 5.69, 0.3], [10.01, 10.62, 7.46], [2.0, 5.49, 3.22], [9.64, 1.69, 10.35], [3.85, 10.19, 6.97], [8.88, 7.2, 7.55], [2.19, 0.17, 4.11]], "O": [[4.1, 9.71, 10.4], [0.26, 1.9, 1.17], [1.2, 8.36, 10.07], [9.49, 10.53, 0.87], [5.06, 1.32, 7.03], [3.11, 8.88, 8.16], [8.17, 5.38, 7.25], [10.64, 7.37, 6.5], [5.56, 0.8, 1.9], [0.71, 1.51, 4.15], [7.95, 2.1, 0.55], [9.43, 6.39, 3.95], [8.23, 0.25, 3.3], [2.33, 5.89, 9.39], [5.13, 8.82, 1.79], [7.41, 7.84, 0.85], [9.71, 3.31, 9.36], [0.46, 4.57, 2.92], [7.23, 3.76, 4.38], [3.18, 9.49, 2.94], [3.93, 6.22, 4.01], [0.56, 4.09, 7.49], [4.82, 6.75, 9.67], [2.52, 6.51, 6.77], [7.39, 7.38, 8.81], [0.59, 9.71, 3.34], [9.93, 3.7, 5.44], [2.5, 6.77, 1.41], [5.15, 5.95, 1.42], [8.59, 8.63, 3.64], [2.61, 1.06, 5.71], [3.19, 9.37, 5.32], [7.54, 2.5, 7.27], [4.29, 3.96, 10.32], [4.79, 3.89, 4.76], [2.92, 3.37, 6.97], [8.19, 8.03, 6.08], [5.69, 1.86, 9.47], [1.21, 7.24, 3.53], [0.36, 0.64, 9.43], [0.75, 4.44, 0.47], [9.95, 9.96, 5.59], [10.41, 1.7, 6.97], [6.48, 1.21, 4.77], [5.91, 3.42, 2.05], [8.68, 0.67, 9.02], [3.02, 4.36, 1.93], [7.98, 10.6, 6.86], [2.09, 4.49, 4.84], [7.03, 4.63, 9.68], [9.44, 8.86, 8.58], [2.98, 0.73, 8.24], [5.37, 6.32, 6.5], [7.89, 5.25, 2.28], [0.93, 9.65, 7.58], [1.84, 10.17, 0.99], [6.45, 7.01, 3.45], [9.86, 7.82, 1.34], [5.5, 9.64, 7.67], [3.3, 1.37, 0.15], [2.92, 1.28, 2.74], [9.03, 2.53, 2.86], [5.82, 9.26, 4.82], [5.16, 4.02, 7.55], [6.93, 9.83, 9.97], [10.41, 6.28, 8.79], [2.01, 3.08, 9.54]], "Zr": [[6.18, 5.8, 8.24], [9.24, 4.34, 3.71], [8.8, 9.01, 10.49], [1.17, 8.35, 1.5], [2.08, 2.8, 0.93], [1.26, 2.84, 5.94], [3.84, 2.56, 8.63], [1.46, 7.55, 8.0], [4.64, 8.2, 3.76], [7.05, 1.91, 2.99], [5.76, 5.02, 3.3], [10.07, 0.73, 2.73]]}}, "density": {"method": "The volume that VASP's r²SCAN+rVV10 gave after the learned potential's quench.", "known_error": "It was 4% from the measured density (root mean square) in 45 oxide glasses and dense films.", "g_per_cm3": 6.41}, "thermal_conductivity": {"method": "Calculated by the harmonic theory of Allen and Feldman, in r²SCAN+rVV10 without spin, by our plane-wave PAW DFT code. That relaxed the cell's atoms again at its volume, to 0.003 eV/Å, and found its force constants by perturbation theory, at 500 eV and Γ. They were interpolated to 4×4×4 wavevectors, with the long-ranged forces of the Born charges. A mode's diffusivity sums its couplings to the others by the heat flux, and we gave that sum's delta function a Gaussian's standard deviation of 1.1 meV, which is four spacings of the lower half of the modes. The modes have Bose–Einstein statistics, and the structure is frozen at every temperature. Anharmonicity, the long free paths of sound waves, any electrons' heat and a film's interfaces are left out.", "known_error": "It usually reads low, and it failed its check on films. For about 55 bulk oxide glasses at room temperature, it gave a median 0.8 of the measured value, and 0.65 to 1.1 for eight in ten. About a quarter of those were measured as diffusivities, which we multiplied by our own heat capacities. For 19 oxide and nitride films the median was 0.8 too, but that range was 0.5 to 1.6, and it predicted the changes between one laboratory's films no better than assuming none. In–Zn and In–Ga–Zn oxides read 0.45 to 0.75, and no oxide of Hf or Zr could be checked. Other temperatures are nearly unchecked, and the cold values can be much lower still, as Si₃N₄'s was at 100 K.", "cautions": ["Some of these results are doubtful; see the notes after them."], "at_300_k_w_per_m_k": 0.93, "along_x_y_and_z_at_300_k_w_per_m_k": [0.906, 0.907, 0.977], "by_temperature_w_per_m_k": {"100 K": 0.452, "150 K": 0.632, "200 K": 0.765, "250 K": 0.861, "300 K": 0.93, "400 K": 1.02, "500 K": 1.07, "600 K": 1.1}, "notes_on_the_results": {"cautions": ["In this cell, some interpolated modes away from Γ are imaginary, and are left out.", "In this cell, halving or doubling the Gaussian changes the value at 100 K by 13%."]}}, "dielectric_response": {"method": "Perturbation theory in r²SCAN+rVV10 by our DFT code, on a shifted 2×2×2 mesh, with the ions' part from the harmonic modes at Γ. One soft mode can dominate that part in a cell.", "known_error": "These weren't themselves checked against measurements. In 356 oxide cells both constants were a median 2% above those of a method in VASP, whose static constant erred by about 25% against measured oxides. That one was 1.6 to 1.8 times too high for five of nine films with much La or Zr, and only 0.4 to 0.6 of the four highest measured constants, those of Nb₂O₅, SrTa₂O₆, LaLuO₃ and a bismuth borate.", "electronic_dielectric_constant": 4.8, "static_dielectric_constant": 24.1, "mean_born_charges_e": {"Hf": 5.25, "Nb": 6.0, "O": -2.56, "Zr": 5.37}}, "run_times": ["r²SCAN+rVV10 relaxation, perturbation theory with a field and Allen–Feldman sums in our DFT code (98 atoms): 616 s on 16 vCPUs (AMD EPYC)."]}